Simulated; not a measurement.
{"formula": "YbRh3B2", "space_group": "P6/mmm", "property": "plasma frequency and Fermi velocity", "method": {"name": "r²SCAN", "program": "The DFT code and BoltzTraP2 26.3.1", "known_error": "In our tests on 28 metals, its plasma frequencies missed the measured ones by 13% in the median and were mostly too high, most of all in the magnets Fe and FeSn, at 1.7 and 2.6 times the measured."}, "notes": ["BoltzTraP2 interpolated the bands from 12704 irreducible k-points. The sums over the Fermi surface are at 300 K, without spin–orbit coupling. The plasma frequency is Drude's, unscreened. All electrons are taken to have one mean free path λ, which isn't calculated. Correlations that make electrons heavier are left out.", "These are the figures of the magnetic order that is given, and can change much with that order.", "The remaining notes are on the crystal's structure and ground state.", "r²SCAN binds trivalent Yb too weakly, by about 0.6 eV for each Yb atom beyond its usual error, and divalent YbCl₂ by 0.4, in our tests against measurement. It also puts Yb's filled 4f levels too high, which narrows the gap of a compound of divalent Yb or closes it."], "caution": "The crystal's structure or ground state is in some doubt; see the notes after the results.", "values": {"plasma_frequency_eV": 2.72, "rms_fermi_velocity_1e5_m_per_s": 2.24, "resistivity_times_mean_free_path_1e-16_ohm_m2": 24.6, "lowest_plasma_frequency_eV": 2.41, "highest_plasma_frequency_eV": 3.27, "resistivity_times_mean_free_path_along_best_axis_1e-16_ohm_m2": 17.2, "resistivity_times_mean_free_path_along_worst_axis_1e-16_ohm_m2": 31.3}, "structure": {"cell": {"a": 5.532, "c": 2.936}, "sites": [["Yb", "1a", 0, 0, 0], ["Rh", "3g", 0.5, 0, 0.5], ["B", "2c", "1/3", "2/3", 0]], "relaxed_in": "r²SCAN", "starting_structure": "a calculated one from the Materials Project"}, "ground_state": {"method": "r²SCAN", "program": "dft", "energy_above_hull_meV_per_atom": 0, "magnetic_order": "antiferromagnetic", "kind_of_order_is_decided_in_this_method": false}, "notes_on_the_results": {"notes": ["The plasma frequency is 2.41 eV in the ab plane and 3.27 along c, with a root mean square of 2.72. On their own k-mesh, these sums have 0.73 states per eV and atom at the Fermi level.", "The resistivity times λ is 31.3 × 10⁻¹⁶ Ω m² in the ab plane and 17.2 along c, with a harmonic mean of 24.6.", "The remaining notes are on the crystal's structure and ground state.", "The magnetic order is undecided, since the lowest states are too close to rank with confidence. DFT often gives a metal weak moments that the real one lacks, so this one's may not be real.", "Spin–orbit coupling takes the ground state's density of states at the Fermi level from 0.65 to 1.09 per eV per atom. So large a change may come from a sharp peak, and is then unreliable."]}, "run_times": {"this_property": ["r²SCAN single point with band energies, 51 runs (12 atoms, 9×9×9 k-mesh, spin-polarised): from 37 s (bands at 114 k-points) to 94 s (bands at 320 k-points) on 16 vCPUs (AMD EPYC), summing to 58 min.", "BoltzTraP2, band interpolation and Boltzmann transport, 5 runs (12 atoms, 30 bands): from 15 s (60 irreducible k-points) to 42 s (1,728 irreducible k-points) on 4 vCPUs (Intel Xeon), summing to 1.8 min.", "BoltzTraP2, band interpolation and Boltzmann transport, 2 runs (12 atoms, 30 bands): 2.2 min (4,784 irreducible k-points) and 17 min (12,704 irreducible k-points) on 32 vCPUs.", "Together these used 26 vCPU-hours."]}}